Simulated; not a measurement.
{"formula": "MgHfPd2Cu2Al2", "space_group": "P-4m2", "property": "Bader charges", "method": {"name": "r²SCAN, with Bader's analysis of the density", "program": "our DFT code", "known_error": "In our tests on over 100 crystals, our DFT code's and VASP's mean charges of an element differed by 0.01 e in the median, and by about 0.3 e at most, in perchlorates, where our DFT code's match a calculation with all the electrons."}, "notes": ["Sites are numbered by element in the order of the structure's list, and are given only where an element's atoms differ by 0.05 e or more.", "A Bader charge is not an oxidation state: in a salt it's usually smaller, and in an alloy it also counts how the atoms share the space.", "Our own script averages the atoms' charges, and gives any maximum of the density on a bond between two like atoms of a non-metal or metalloid to those atoms.", "Electrons between the atoms, as in an electride, count as an atom's unless the density has a maximum there.", "The values leave out spin–orbit coupling."], "values": {"mean_charges_e": {"Mg": 1.61, "Hf": 1.64, "Pd": -1.89, "Cu": -0.86, "Al": 1.12}, "charges_of_unlike_sites_e": {"Al1": 0.97, "Al2": 1.28}, "mean_basin_volumes_Å3": {"Mg": 5.4, "Hf": 12.9, "Pd": 23.8, "Cu": 17.1, "Al": 10.4}}, "structure": {"cell": {"a": 4.437, "c": 6.141}, "sites": [["Mg", "1a", 0, 0, 0], ["Hf", "1c", 0.5, 0.5, 0.5], ["Pd", "2g", 0, 0.5, 0.2551], ["Cu", "2g", 0, 0.5, 0.7555], ["Al", "1b", 0.5, 0.5, 0], ["Al", "1d", 0, 0, 0.5]], "relaxed_in": "r²SCAN", "starting_structure": "a calculated one from the Open Quantum Materials Database"}, "ground_state": {"method": "r²SCAN", "program": "our DFT code", "energy_above_hull_meV_per_atom": 81, "magnetic_order": "none"}, "run_times": {"this_property": ["Our DFT code, r²SCAN single point with Bader charges (8 atoms, 720 k-points): 48 s on 4 vCPUs (Intel Xeon)."]}}